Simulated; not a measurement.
{"formula": "CsK3Zn2H8", "space_group": "P-3m1", "property": "spin–orbit splittings at the band edges", "method": {"name": "r²SCAN with spin–orbit coupling", "program": "dft", "known_error": "In our tests on 11 semiconductors with no atom heavier than tellurium, r²SCAN's split-off energies were typically 5% under the measured ones (in Carrier and Wei, arXiv:cond-mat/0403409), while its gaps are usually too narrow, and its spin splittings have had only one test against measurement (Sakano et al., arXiv:1205.3005)."}, "notes": ["The bands, and so the gap, were made self-consistent with spin–orbit coupling, with no atom moved.", "The crystal has an inversion, which with time reversal keeps every level twofold, so no band's spins are split.", "The remaining notes are on the crystal's structure and ground state.", "The gap in r²SCAN is typically 20 to 30% too narrow, by our tests."], "values": {"r²SCAN_gap_without_the_coupling_eV": 3.16, "r²SCAN_gap_with_the_coupling_eV": 3.16, "valence_top_at": "Γ", "conduction_bottom_at": "Γ", "valence_spin_splitting_meV": 0, "valence_spin_splitting_coefficient_α_eV_Å": 0, "conduction_spin_splitting_meV": 0, "conduction_spin_splitting_coefficient_α_eV_Å": 0}, "structure": {"cell": {"a": 5.719, "c": 9.799}, "sites": [["Cs", "1a", 0, 0, 0], ["K", "1b", 0, 0, 0.5], ["K", "2d", "1/3", "2/3", 0.2842], ["Zn", "2d", "1/3", "2/3", 0.7039], ["H", "2d", "1/3", "2/3", 0.5382], ["H", "6i", 0.1766, 0.8234, 0.7559]], "relaxed_in": "r²SCAN", "starting_structure": "a calculated one from the Alexandria database"}, "ground_state": {"method": "r²SCAN", "program": "dft", "energy_above_hull_meV_per_atom": 59, "magnetic_order": "none"}, "notes_on_the_results": {"notes": ["Without the coupling, neither edge is a threefold level that lies clear of the other bands, so no split-off energy is given."]}, "run_times": {"this_property": ["r²SCAN+SOC single point with band energies (14 atoms, 36 k-points, with a search for the band edges over many further k-points): 10 s on 16 vCPUs (Intel Xeon)."]}}